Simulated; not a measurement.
{"step": "NiCp(NO)* → Ni(Cp)* + NO*", "covered_by": "CH3CH(CH2)CH3*, 2 in the cell, or 2.1 a nm²", "abbreviations": {"CH3CH(CH2)CH3": "isobutyl, C4H9", "Cp": "cyclopentadienyl, C5H5"}, "face": "NiAl(110)", "about": "Part of a network of reactions for the thermal atomic layer deposition of NiAl on itself. The slab was cut from the crystal at rev-vdW-DF2's lattice (a = 2.881 Å), and is 6.2 Å thick, with its lowest 50% of atoms held and Al and Ni outermost. In rev-vdW-DF2 it had the lowest surface energy of 8 endings of 5 low-index faces that aren't polar, each in its smallest cell, at chemical potentials midway between those of the film's equilibria with its two neighbouring solids. In rev-vdW-DF2's tests of this slab with Cl, CO and an adatom, a finer k-mesh than the energies' moved an energy of adsorption by up to 0.02 eV (1.2%), a wider cell (where the site was the same) by 0.01 eV (1.1%), and more held layers by 0.04 eV (2.9%), where the percentages are of those energies' mean size.", "method": "Plane-wave PAW DFT in our DFT code. rev-vdW-DF2 made the structures and vibrations, from starts that learned potentials proposed, and r²SCAN+rVV10, optB88-vdW and RPBE are single points on those structures. optB88-vdW is close kin to rev-vdW-DF2, so their agreement shows little. RPBE has no dispersion, so it binds large fragments too weakly, to the slab and to each other. A star marks what is adsorbed. Energies are electronic, with no zero-point energy unless they say so. PET-MAD ran with D3 dispersion. The slab is Al32Ni32, with its lowest 32 atoms held, in a cell of 0.94 nm² by 25 Å, with a dipole correction. Its k-mesh is 2×2 shifted for structures and 3×3 for energies, which are extrapolated from a Gaussian smearing of 0.2 eV. Each energy had a search for lower electronic states. rev-vdW-DF2's also tested for a magnet, and the other methods have spin only where it found one. In a bond or a structure the slab's atoms are marked (s) and the layer's (l), and z is from the slab's highest atom under the layer alone. Atoms count as bonded within 1.22 times the sum of their covalent radii plus 0.1 Å, and hollows of different stacking aren't told apart. Wavenumbers are with the slab held still, so by the reduced mass the stretch of a bond to one of its atoms is too low, by up to about half where that atom is much the lighter. The layer is held still too, so the stretch of a heavy atom's bond to one of its light atoms can be several times too low. The layer's copies are spectators, and whatever the equation names is added to them. Every structure has that same count, which stay whole on the slab but are arranged anew, and its energy is taken against the layer alone, as its own search arranged it, which needn't be the lowest way. What is added can squeeze the spectators into the rest of a small cell, which can cost more than on a wide face at this coverage. Only a metal atom that is added, bare or in a complex, may bond to spectators, and not if one of its ligands is their like. Any other bond to one counts as another species, and so as another step. Whether such a layer would form, or last at a process's temperature, isn't tested here. Each reactant and product is at its lowest found, in a cell of its own with the whole layer. But NiCp(NO)* was sought by landing the free molecule, so a lower form may lie behind a barrier. A path may pass through such a form, and the values still count from the given one.", "the_layer_alone_in_rev-vdW-DF2": {"copies_by_their_bonds": {"C to 1 Al": 2}}, "search": "The learned potential PET-MAD began 18 scans and 40 guesses with the bonds half made, tried tops in 64 further arrangements of the spectators, and refined the lowest. DFT tried 3 of its lowest paths, and a lower one may exist. Moves between sites, of the spectators too, are taken to be faster than the step.", "known_errors": ["Against 15 barriers of small molecules on Ru, Rh, Ir and NiAl, derived from measurements (three are those of functionals that match molecular beams, one of them RPBE), the mean absolute error was 0.41 eV (46% of the mean size) in rev-vdW-DF2, 0.50 (55%) in r²SCAN+rVV10, 0.35 (39%) in optB88-vdW and 0.16 (18%) in RPBE. On average rev-vdW-DF2 put the 7 from the gas 0.56 eV (77%) too low, the 5 splittings on the surface 0.29 eV (31%) too low and the 3 recombinations 0.28 eV (22%) too high. In rev-vdW-DF2, 29 differences between them of over 0.2 eV (0.87 on average) were 58% off, and 86% had the right sign. So rev-vdW-DF2 missed our pass mark (0.2 eV and 25%, with differences under 50% off and 85% right in sign). RPBE met it. Trends between faces are barely tested. No measured case had a halogen, a precursor or a large ligand, or was on Mo or a silicide.", "In all 26 whole reactions that were checked against tabulated enthalpies (of metal halides, carbonyls and RuO₄), all four methods put the way from the gaseous precursor to the film too far uphill, by a mean 1.6 to 1.9 eV a molecule (47% to 57% of the mean size). Their spread doesn't show this error, and how it's shared among the steps is unknown.", "That check is of clean faces. Among spectators only two values were checked, water's binding among O on Ru and CO's barrier to burning among O on Rh (with 0.44 of a layer, against the measured 0.5), and the mean absolute error was 0.18 eV (20% of the mean size) in rev-vdW-DF2, 0.33 (37%) in r²SCAN+rVV10, 0.18 (21%) in optB88-vdW and 0.27 (30%) in RPBE. These are too few for a pass.", "A lower arrangement may exist. A fragment that is no step's reactant has seldom had such a start.", "Of 161 random states and tops on covered faces, a search twice as long from another seed found one lower by over 0.1 eV for 29 (18%), by 1.12 eV at most, and only a higher one for 25. It found one for 1 of the 2 that had none.", "In 14 random cases with no spin in the narrower cells, VASP's r²SCAN+rVV10 gave the saddles' heights over their two ends within 0.008 eV of this program's on average (1.0% of their mean size), and 0.04 eV at worst."], "outcome": "The top is a saddle that was converged on DFT's forces, with a negative curvature along its mode. DFT relaxations from its two sides gave the structures before and after it. Those could stop at 0.05 eV/Å, so either may be a shelf and no true minimum.", "top_above_the_reactants_eV": {"covered": {"rev-vdW-DF2": 0.82, "r²SCAN+rVV10": 0.92, "optB88-vdW": 0.8, "RPBE": 0.72, "range": "0.20 eV, 25% of their mean size (0.12 eV without RPBE)"}, "clean": {"rev-vdW-DF2": 0.6, "r²SCAN+rVV10": 0.63, "optB88-vdW": 0.61, "RPBE": 0.66}}, "top_above_the_free_molecule_eV": {"covered": {"rev-vdW-DF2": -1.49, "r²SCAN+rVV10": -1.91, "optB88-vdW": -1.67, "RPBE": 0.47, "range": "2.38 eV, 172% of their mean size (0.42 eV without RPBE)", "signs": "differ, but only by RPBE's"}, "clean": {"rev-vdW-DF2": -1.51, "r²SCAN+rVV10": -1.87, "optB88-vdW": -1.62, "RPBE": 0.08}}, "rise_of_the_top_from_the_clean_face_eV": {"rev-vdW-DF2": 0.02, "r²SCAN+rVV10": -0.04, "optB88-vdW": -0.05, "RPBE": 0.38, "range": "0.43 eV, 351% of their mean size (0.07 eV without RPBE)", "signs": "differ, but only by RPBE's"}, "entrance": "PET-MAD pressed the molecule through the layer onto the slab and lifted it off in several ways, and DFT relaxed only the highest point of the lowest one or two, with the height of its centre held and springs that keep its bonds from stretching far, which can raise it. A point whose layer then moved by over 0.8 Å is passed over, so the easiest way in may be lower. It lay 6.2 Å from the slab, and at -0.13 eV against the free molecule in rev-vdW-DF2. So no clear barrier over the gas was seen, but the potential may hide one further in. The layer moved by up to 0.7 Å in that relaxation, so a point further in may lie higher.", "rates": {"about": "By transition-state theory, at kT/h over the highest in free energy of the top and the two sides, with no tunnelling, diffusion or count of equivalent paths. Where two fragments meet, a constant is per site, and is to be multiplied by both coverages. The adsorbate's atoms vibrate harmonically on a rigid slab, with imaginary modes and those under 50 cm⁻¹ raised to that, which understates the entropy of what is loosely bound. They leave out the layer's own vibrations and the entropy of its arrangements. The products apart have no energy here, so no rise to them is counted.", "°C": [200, 300, 400], "forward": {"rev-vdW-DF2_zero_point_change_to_the_top_eV": -0.05, "rev-vdW-DF2_prefactor_over_the_top_at_300_°C_per_s": "1.1e+13", "log10_rate_constant_per_s": {"rev-vdW-DF2": [4.8, 6.3, 7.3], "r²SCAN+rVV10": [3.7, 5.4, 6.6], "optB88-vdW": [5.0, 6.4, 7.4], "RPBE": [5.8, 7.1, 8.0], "range": [2.1, 1.7, 1.4], "range_without_RPBE": [1.3, 1.0, 0.8]}}, "from_the_gas": {"about": "Of an ideal gas that is trapped at every collision, and then either leaves or takes this step, on 15 sites a nm². It assumes a free way to where the path begins, which may be a ready hole in the layer, so the real chance may be orders of magnitude lower.", "collisions_per_site_and_s_at_10_Pa": [6500.0, 5900.0, 5500.0], "log10_chance_per_collision_if_the_way_in_is_free": {"rev-vdW-DF2": [0.0, 0.0, 0.0], "r²SCAN+rVV10": [0.0, 0.0, 0.0], "optB88-vdW": [0.0, 0.0, 0.0], "RPBE": [-9.7, -8.8, -8.1], "range": [9.7, 8.8, 8.1], "range_without_RPBE": [0.0, 0.0, 0.0]}}}, "in_rev-vdW-DF2": {"apart": {"NiCp(NO)*": "Ni to 1 Al and 2 Ni; N to 2 Al and 1 Ni; O to 1 Al"}, "along_the_path": {"before": {"eV_against_the_top_on_the_structures_mesh": -0.58, "parting_Ni1–N12_Å": 1.85, "bonded": "Ni to 1 Al and 1 Ni; N to 1 Al and 1 Ni; O to 1 Al and 1 Ni"}, "top": {"eV_against_the_top_on_the_structures_mesh": 0.0, "parting_Ni1–N12_Å": 2.64, "bonded": "Ni to 2 Al and 2 Ni; N to 1 Al and 1 Ni; O to 1 Al and 1 Ni"}, "after": {"eV_against_the_top_on_the_structures_mesh": -0.27, "parting_Ni1–N12_Å": 3.39, "bonded": "Ni to 2 Al and 2 Ni; N to 2 Al and 2 Ni; O to 1 Al"}}, "at_the_top": {"bonds_to_the_slab_Å": {"Ni1–Ni(s)": [2.36, 2.47], "Ni1–Al(s)": [2.57, 2.66], "N12–Ni(s)": [1.84], "N12–Al(s)": [1.93], "O13–Al(s)": [1.92], "O13–Ni(s)": [2.02]}, "own_bonds_Å": {"Ni1–C2": 2.08, "Ni1–C4": 2.11, "C2–C4": 1.44, "Ni1–C6": 2.14, "C4–C6": 1.43, "Ni1–C8": 2.15, "C6–C8": 1.43, "Ni1–C10": 2.12, "C2–C10": 1.43, "C8–C10": 1.43, "N12–O13": 1.42}, "bader_charge_e": -1.86, "bader_charges_e": {"Ni1": 0.0, "C2": -0.1, "C4": -0.11, "C6": -0.1, "C8": -0.08, "C10": -0.11, "N12": -0.78, "O13": -0.86}, "work_function_eV": {"the_layer_alone": 4.45, "with_it": 4.17}, "wavenumbers_cm-1": "133i 45 69 75 87 143 165 275 283 306 335 358 396 514 556 562 770 783 786 804 806 813 861 870 987 993 1033 1036 1104 1241 1313 1316 1397 1405 3125 3128 3140 3149 3159", "to_the_nearest_spectators_Å": ["H3–H(l) 2.41", "O13–H(l) 2.44"], "structure_Å": "Ni1 0.00 0.00 1.48; C2 0.53 1.26 3.05; H3 0.91 2.27 2.92; C4 1.31 0.06 3.13; H5 2.40 0.01 3.08; C6 0.41 -1.03 3.30; H7 0.69 -2.08 3.38; C8 -0.92 -0.52 3.35; H9 -1.83 -1.11 3.45; C10 -0.85 0.90 3.19; H11 -1.70 1.59 3.21; N12 -1.69 -1.88 0.71; O13 -1.29 -3.20 1.03; Al(s) 1.75 -1.10 -0.19; Al(s) -1.56 1.20 -0.18; Ni(s) -0.60 -1.07 -0.54; Ni(s) 0.94 1.19 -0.47; Al(s) -3.26 -1.22 -0.21; Al(s) 0.10 -3.53 -0.25; Ni(s) -2.58 -3.78 -0.41; H(l) 1.55 4.51 2.33; H(l) -2.17 -4.72 2.73"}}, "run_times": ["a search for a fragment's layers with the learned potential PET-MAD (168 atoms): 4,151 s on 16 vCPUs (AMD EPYC).", "anneals by molecular dynamics, and relaxations with a learned potential, and not DFT (90 atoms): 114 s on one shared H100.", "relaxations with a learned potential, and not DFT (90 atoms): 2 s on one shared H100.", "rev-vdW-DF2 relaxation of a slab in our DFT code, 5 runs (90 atoms): 91 to 339 s each on 16 vCPUs (AMD EPYC, Intel Xeon).", "rev-vdW-DF2 single point on a slab in our DFT code, with a search for lower electronic states, 3 runs (90 to 103 atoms): 18 to 202 s each on 16 vCPUs (AMD EPYC).", "a search for a fragment's poses with the learned potential PET-MAD (77 atoms): 997 s on 16 vCPUs (AMD EPYC).", "a search for a step's saddles with the learned potential PET-MAD, 2 runs (77 to 103 atoms): 681 to 1,188 s each on 16 vCPUs (AMD EPYC, Intel Xeon).", "a search for a fragment's poses among spectators with the learned potential PET-MAD (103 atoms): 958 s on 16 vCPUs (AMD EPYC).", "rev-vdW-DF2 search for a saddle and its ends in our DFT code, with the learned potential PET-MAD choosing the steps (103 atoms): 738 s on 16 vCPUs (AMD EPYC).", "r²SCAN+rVV10 single point on a slab in our DFT code, with a search for lower electronic states, 2 runs (90 to 103 atoms): 124 to 350 s each on 16 vCPUs (AMD EPYC, Intel Xeon).", "optB88-vdW single point on a slab in our DFT code, with a search for lower electronic states, 2 runs (90 to 103 atoms): 55 to 90 s each on 16 vCPUs (AMD EPYC, Intel Xeon).", "RPBE single point on a slab in our DFT code, with a search for lower electronic states, 2 runs (90 to 103 atoms): 25 to 40 s each on 16 vCPUs (AMD EPYC, Intel Xeon).", "rev-vdW-DF2 force constants of an adsorbate by finite differences in our DFT code, 3 runs (103 atoms): 448 to 811 s each on 16 vCPUs (AMD EPYC, Intel Xeon)."]}